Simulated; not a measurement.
{"formula": "Y2Ir2Cu", "space_group": "C2/c", "property": "plasma frequency and Fermi velocity", "method": {"name": "r²SCAN", "program": "The DFT code and BoltzTraP2 26.3.1", "known_error": "In our tests on 28 metals, its plasma frequencies missed the measured ones by 13% in the median and were mostly too high, most of all in the magnets Fe and FeSn, at 1.7 and 2.6 times the measured."}, "notes": ["BoltzTraP2 interpolated the bands from 846 irreducible k-points. The sums over the Fermi surface are at 300 K, without spin–orbit coupling. The plasma frequency is Drude's, unscreened. All electrons are taken to have one mean free path λ, which isn't calculated. Correlations that make electrons heavier are left out."], "caution": "The crystal's structure or ground state is in some doubt; see the notes after the results.", "structure": {"cell": {"a": 9.753, "b": 5.355, "c": 7.803, "beta": 106.3}, "sites": [["Y", "8f", 0.1464, 0.1482, 0.1491], ["Ir", "8f", 0.1337, 0.3554, 0.5107], ["Cu", "4e", 0, 0.6496, 0.25]], "relaxed_in": "r²SCAN", "starting_structure": "a calculated one from the Alexandria database"}, "values": {"plasma_frequency_eV": 2.92, "rms_fermi_velocity_1e5_m_per_s": 3.69, "resistivity_times_mean_free_path_1e-16_ohm_m2": 22.9, "lowest_plasma_frequency_eV": 2.43, "highest_plasma_frequency_eV": 3.32, "resistivity_times_mean_free_path_along_best_axis_1e-16_ohm_m2": 17.4, "resistivity_times_mean_free_path_along_worst_axis_1e-16_ohm_m2": 30.5}, "ground_state": {"method": "r²SCAN", "program": "dft", "energy_above_hull_meV_per_atom": 34, "magnetic_order": "none"}, "notes_on_the_results": {"notes": ["The plasma frequency is 3.32 eV along b, 2.94 at 2° from [101] and 2.43 at 11° from [10−1], with a root mean square of 2.92. On their own k-mesh, these sums have 0.47 states per eV and atom at the Fermi level.", "The resistivity times λ is 17.4 × 10⁻¹⁶ Ω m² along b, 24.5 at 5° from [101] and 30.5 at 18° from [10−1], with a harmonic mean of 22.9.", "The remaining notes are on the crystal's structure and ground state.", "The crystal lies 34 meV per atom above another structure of this formula, one from Alexandria in space group Immm."]}, "run_times": {"this_property": ["r²SCAN single point with band energies, 5 runs (10 atoms, 240 k-points): from 15 s (bands at 115 k-points) to 33 s (bands at 846 k-points) on 16 vCPUs (Intel Xeon), summing to 2.1 min.", "BoltzTraP2, band interpolation and Boltzmann transport, 3 runs (10 atoms, 6 bands): from 2 s (115 irreducible k-points) to 6 s (846 irreducible k-points) on 4 vCPUs (AMD EPYC), summing to 10 s.", "Together these used 35 vCPU-minutes."]}}